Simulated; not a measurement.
{"formula": "Ca2Au2Sn", "space_group": "Immm", "property": "Mössbauer parameters", "of": {"nucleus": "119Sn"}, "method": {"name": "r²SCAN", "program": "dft", "known_error": "In our tests its isomer shifts missed 27 measured ones by 0.12 mm/s on average, and its splittings were typically a quarter off, and too large for tin(II)."}, "notes": ["The parameters are for atoms at rest. Velocities are for the γ ray of 23.87 keV. The splitting has the sign of eQVzz, for the excited level's tabulated quadrupole moment Q of −132 mb (Stone, IAEA, INDC(NDS)-0833, 2021).", "The isomer shift is against CaSnO₃ or SnO₂, from the density at the nucleus by a straight line that is fitted to the measured shifts of 27 sites. How well it ranks similar crystals hasn't been tested.", "Spin–orbit coupling is left out, which can move the gradients at and beside Au and Sn. In our tests it moved some heavy elements' by next to nothing, and Bi's in Bi₂Se₃ by over half."], "values": {"sites": {"Sn": {"isomer_shift_mm_per_s": 1.89, "quadrupole_splitting_mm_per_s": 0.75, "Vzz_1e21_V_per_m2": -8.84, "asymmetry": 0.33, "Vzz_axis": "along c"}}}, "structure": {"cell": {"a": 4.482, "b": 6.396, "c": 8.55}, "sites": [["Ca", "4i", 0, 0, 0.2946], ["Au", "4g", 0, 0.2853, 0], ["Sn", "2b", 0, 0.5, 0.5]], "relaxed_in": "r²SCAN", "starting_structure": "a calculated one from the Alexandria database"}, "ground_state": {"method": "r²SCAN", "program": "dft", "energy_above_hull_meV_per_atom": 27, "magnetic_order": "none"}, "notes_on_the_results": {"notes": ["By Löwdin's projections, Sn's valence shell holds 1.53 s and 3.42 p electrons, of which the p orbital along the axis of Vzz holds 1.25 electrons, and the two across it 1.08 each on average. These counts move charge from anions to cations, so they compare only between sites with like neighbours, and to about 0.03 electron. In our tests an imbalance of under 0.2 electron followed the gradient poorly. In a few test crystals an s electron was worth about +3.6 mm/s of shift, and a p electron −0.4."]}, "run_times": {"this_property": ["r²SCAN single point with electric field gradients (5 atoms, 3,200 k-points): 14 s on 16 vCPUs (AMD EPYC).", "r²SCAN single point with electric field gradients (5 atoms, 1,536 k-points): 19 s on 4 vCPUs (AMD EPYC).", "r²SCAN single point (5 atoms, 768 k-points): 19 s on 4 vCPUs (AMD EPYC).", "Together these used 6.3 vCPU-minutes."]}}